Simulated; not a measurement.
{"material": "amorphous Mg₀.₈Si₀.₂O₀.₈₇N₀.₂₂ on GaN", "family": "amorphous insulators on GaN and silicon carbide", "design": {"channel": "GaN", "host": "Mg", "guest": "Si", "share": 0.2, "nitrogen": 0.2}, "what": "band alignment of amorphous Mg₀.₈Si₀.₂O₀.₈₇N₀.₂₂ on GaN(0001)", "method": "The line-up is the mean of 10 stacks in r²SCAN, and the insulator's edges are the median of 6 vibrating cells in dielectric-dependent PBE0. All were quenched with the learned potential PET-MAD. The channel's edges are HSE06's, with spin–orbit coupling. The code is our DFT code, but for the channel's lattice and spin–orbit shift and the permittivity, which are VASP's. The interfaces are abrupt, with no interlayer. A stack has a gap if r²SCAN gives it over 0.3 eV at its one k-point. The others are averaged in, and the barriers are unsound if they are the majority. The optical permittivity is from r²SCAN in VASP.", "check_against_measurements": {"summary": "Barriers for holes were compared with 18 photoemission values from three groups, mostly of simple oxides on GaN. A change of insulator within one group's values was 0.63 eV off, against 1.03 eV for predicting no change, but among the metal oxides alone it was hardly better than predicting no change. Barriers for electrons failed the same check (1.6 eV off, no better than no change), and oxynitrides, the interface's own dipole and the other properties are unchecked.", "properties": {"barrier for holes": {"bar": "missed, with an error in a change of 0.63 eV, where 0.5 was allowed and predicting no change gives 1.03", "least_change_taken_as_resolved": "0.65 eV"}}, "failed": {"barrier for electrons": "an error in a change of 1.63 eV, against a bar of 0.50 and 1.60 for predicting no change"}}, "known_limit": "Against 12 measured cases on GaN and SiC, ten of this method's conduction edges were within about 0.8 eV, as often high as low. MgO's was about 3 eV too low, and that of an oxide of Al and Ti 1.5 eV too high. So a change in the barrier for electrons between insulators was no better than predicting none.", "caveats": ["By our own rule, a cell is partly crystallised if its cations' strongest Bragg peak is over half a perfect crystal's. Glassy ones have 0.15 to 0.4 of it, and some lie between.", "The hybrid's gaps of these glasses can miss those of real films by about 2 eV either way. Silica's is 9.9 eV against a measured 8.9 (Afanas'ev and Stesmans, 2000), and MgO's barriers on GaN are 2.3 eV for holes and 0.1 for electrons, against a measured 1.2 and 2.8 (Supardan and colleagues, 2019)."], "why_null": "On GaN, this method put the conduction edge about 3 eV too low for MgO, and 1.5 eV too high for an oxide of Al and Ti, so it gives no barrier for electrons for insulators like those.", "against_photoemission": "This very pair wasn't compared. In the check's MgO on GaN, the insulator's conduction edge over the channel's valence edge is 2.91 eV below one group's measured value, and the barrier for holes is 1.12 eV above one group's measured value. Nitrogen moves the valence edge, and this design may miss by another amount.", "percent_of_stacks_with_a_gap": 90.0, "channel_gap_ev": 3.154, "values": {"electron_barrier_ev": null, "hole_barrier_ev": 0.605, "insulator_gap_ev": 4.838, "density_g_cm3": 2.821, "optical_permittivity": 3.033}, "standard_errors_of_sampling": {"electron_barrier_ev": null, "hole_barrier_ev": 0.147, "insulator_gap_ev": 0.12, "density_g_cm3": 0.027, "optical_permittivity": 0.013}, "partly_crystallised_but_counted_with_the_rest": {"stacks": "0 of 10", "cells_of_the_glass": "0 of 6"}, "definitions": "The barrier for holes is the channel's valence edge less the insulator's, and that for electrons is the insulator's conduction edge less the channel's. By our own rule, the glass's valence edge passes over one filled level for every 20 anions, which in oxides usually puts it 0.2 to 0.7 eV under the highest, and with nitrogen can put it further. Its conduction edge passes over up to as many empty levels that are spread over fewer than ten atoms.", "run_times": ["r²SCAN and HSE06 on the channel's crystal in our DFT code (4 atoms): 11 s on 16 vCPUs (Intel Xeon).", "melt, quench and vibrations of the glass with PET-MAD, 6 runs (134 atoms): 1,095 to 1,670 s each on 4 vCPUs (Intel Xeon).", "r²SCAN relaxation of the glass in our DFT code, 6 runs (134 atoms): 159 to 777 s each on 16 vCPUs (AMD EPYC, Intel Xeon).", "levels of the glass in our DFT code, once with HSE06 and twice with dielectric-dependent PBE0, 6 runs (134 atoms): 255 to 763 s each on 16 vCPUs (AMD EPYC, Intel Xeon).", "melt and quench of the insulator on the channel with PET-MAD, 10 runs (314 atoms): 781 to 4,268 s each on 16 vCPUs (AMD EPYC, Intel Xeon).", "r²SCAN relaxation of the stack in our DFT code, 10 runs (404 atoms): 307 to 988 s each on 16 vCPUs (AMD EPYC, Intel Xeon)."]}